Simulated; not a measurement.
{"formula": "C6H6CuN8O4", "space_group": "P2_1/c", "property": "band gap and magnetic moments under pressure", "method": {"name": "r²SCAN+rVV10, from cells of slightly less and more volume with the shape and atoms relaxed, at 0 K", "program": "dft", "known_error": "In our tests of r²SCAN on nine mostly stiff crystals without moments, the gap's dE/d ln V was on average 1.0 eV from the measured one and its dE/dP 7 meV per GPa, though a soft crystal's error per GPa can be many times that, and those tests say nothing of a magnet's slopes."}, "notes": ["Its molecules, chains or layers are only weakly bound to one another, so the modulus, and any slope per GPa, is rough.", "The remaining notes are on the crystal's structure and ground state.", "Without a U, the gap in r²SCAN+rVV10 of a compound with moments on an open d shell can be several times too narrow.", "r²SCAN+rVV10 can choose the wrong magnetic order, or give one to a crystal that really has none."], "caution": "Some of these results are doubtful; see the notes after them.", "structure": {"cell": {"a": 4.682, "b": 11.796, "c": 9.11, "beta": 101.73}, "sites": [["Cu", "2a", 0, 0, 0], ["C", "4e", 0.1835, 0.2188, 0.0435], ["C", "4e", 0.3212, 0.1718, 0.4986], ["C", "4e", 0.3282, 0.6119, 0.7704], ["O", "4e", 0.0827, 0.2154, 0.1582], ["O", "4e", 0.1822, 0.1385, 0.9498], ["N", "4e", 0.2768, 0.0108, 0.6654], ["N", "4e", 0.3237, 0.5303, 0.6709], ["N", "4e", 0.4271, 0.1001, 0.6273], ["N", "4e", 0.4294, 0.5309, 0.2868], ["H", "4e", 0.1612, 0.6752, 0.7738], ["H", "4e", 0.1579, 0.1246, 0.4194], ["H", "4e", 0.5019, 0.1917, 0.4443]], "relaxed_in": "r²SCAN+rVV10", "starting_structure": "a measured one from the Crystallography Open Database"}, "values": {"gap_slope_with_pressure_meV_per_GPa": 5.9, "gap_slope_with_log_volume_eV": -0.12, "least_direct_gap_slope_with_log_volume_eV": -0.13, "log_moment_slope_with_log_volume": null, "hydrostatic_bulk_modulus_GPa": 19.6}, "ground_state": {"method": "r²SCAN+rVV10", "program": "dft", "energy_above_hull_meV_per_atom": 303, "band_gap_eV": 1.9, "magnetic_order": "ferromagnetic", "kind_of_order_is_decided_in_this_method": false}, "notes_on_the_results": {"notes": ["With 2% less and more volume (steps of 0.02 in ln V), and the shape and atoms relaxed, in the same magnetic order, the pressure changes by +0.43 and −0.36 GPa, which is a bulk modulus of 19.6 GPa. Each 1% of volume changes a by 0.55%, b by 0.06% and c by 0.51%, and the angles too.", "The r²SCAN+rVV10 gap changes by +2 meV when squeezed and by −2 meV when stretched, so dE/d ln V is −0.12 eV and dE/dP is 5.9 meV per GPa.", "The least direct gap changes by +4 meV when squeezed and by −2 meV when stretched, so its dE/d ln V is −0.13 eV and its dE/dP is 6.5 meV per GPa.", "The moments are too weak for a slope, at 0.047 μB per atom. From the squeezed cell to the stretched one, the integral of the spin density's size is 0.047, 0.047 and 0.047 μB per atom.", "A slope of under 1 eV in the volume is within the method's error, so even its sign is unsure.", "The remaining notes are on the crystal's structure and ground state.", "Its volume ends 6% smaller than in the measured structure from which it began. The calculation leaves out thermal and zero-point expansion.", "The magnetic order is undecided, since the lowest states are too close to rank with confidence."]}, "run_times": {"this_property": ["r²SCAN+rVV10 relaxation in a fixed cell, 9 runs (50 atoms, 84 k-points, spin-polarised): from 40 s (1 step) to 3.1 min (10 steps) on 16 vCPUs (AMD EPYC), summing to 16 min.", "r²SCAN+rVV10 single point with band energies, 3 runs (50 atoms, 84 k-points, spin-polarised): from 41 s (bands at 35 k-points) to 59 s (bands at 69 k-points) on 16 vCPUs (AMD EPYC), summing to 2.5 min.", "Together these used 4.8 vCPU-hours."]}}